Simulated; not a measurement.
{"series": "Crystals in Fm-3m with 1 Se and 1 X in the primitive cell: Hall coefficients", "what_changes": "the element X, and at times its site or the structure's type", "about": "These values are gathered from the members' own records, and the series may have further members that aren't given here. A pair of members is compared in the methods that have both. The methods disagree on it if two put it in opposite orders, each by more than any stated margin, and it's otherwise too close to tell if one is within that margin. Signs are counted likewise. A percentage is null where the mean size is within the margin. Agreement between methods doesn't show that they're right.", "quantities": [{"quantity": "the mean weak-field Hall coefficient at 295 K, for equal mean free paths, in 1e-10 m³/C", "methods_and_checks": ["Plane-wave PAW DFT, on perfect crystals at zero pressure, some of which may really be disordered, or stable only at another pressure or temperature. The main method is r²SCAN. Every method takes the main one's 0 K lattice. The transport is semiclassical, and the scattering isn't calculated: all states are assumed to have equal paths. The mean is a third of the Hall tensor's trace, and is negative for electrons. Our Hall coefficients missed their lab check, which was fixed beforehand for equal paths. In 15 nonmagnetic compounds at room temperature, two of them silicides and none an aluminide, the main method's differed from the measured ones by a median 59%, with one sign wrong, and 5 of 14 elements' signs were wrong too. For equal times the compounds' differed by 57%, with no sign wrong. With the phonons' own scattering they differed by 39%, with no sign wrong, in the 14 that gave a value. Most of the measurements are of films or were read off figures, and three doubtful ones were left out. Other studies of three of our worst misses, which we looked for only afterwards, differ from those used by up to tenfold and lie nearer to ours, so these figures may overstate our errors up to twofold."], "members": [{"member": "ScSe (Fm-3m)", "note": "Its lattice has imaginary harmonic phonons at 295 K in RPBE, of up to 5.2i meV. Whether the real crystal keeps this structure wasn't calculated.", "r²SCAN": -2.0, "PBEsol": -2.03, "LAK": -1.98, "HSE06": -2.03, "r²SCAN with spin–orbit coupling": -1.99}, {"member": "YSe (Fm-3m)", "note": "Its lattice has imaginary harmonic phonons at 295 K in RPBE, of up to 2i meV. Whether the real crystal keeps this structure wasn't calculated. In RPBE the program warned that its phonons hadn't converged with their meshes.", "r²SCAN": -2.35, "PBEsol": -2.24, "LAK": -2.39, "HSE06": -2.32, "r²SCAN with spin–orbit coupling": -2.34}, {"member": "LaSe (Fm-3m)", "note": "Dispersion may matter to its structure, and was left out, so any weakly bound layers or chains may lie too far apart.", "r²SCAN": -2.87, "PBEsol": -2.94, "LAK": -2.77, "HSE06": -2.85, "r²SCAN with spin–orbit coupling": -2.85}], "agreement": {"margin": 0.05, "all methods": {"on_each_member's_sign": {"agree": 3, "disagree": 0}, "on_each_pair's_order": {"agree": 3, "disagree": 0}}, "PBEsol against r²SCAN": {"on_each_member's_sign": {"agree": 3, "disagree": 0}, "on_each_pair's_order": {"agree": 3, "disagree": 0}, "mean_difference": 0.00333, "mean_absolute_difference_as_percent_of_the_mean_size": 2.9, "mean_absolute_difference_in_changes_between_members_as_percent_of_their_mean_size": 20.7}, "LAK against r²SCAN": {"on_each_member's_sign": {"agree": 3, "disagree": 0}, "on_each_pair's_order": {"agree": 3, "disagree": 0}, "mean_difference": 0.0267, "mean_absolute_difference_as_percent_of_the_mean_size": 2.2, "mean_absolute_difference_in_changes_between_members_as_percent_of_their_mean_size": 16.1}, "HSE06 against r²SCAN": {"on_each_member's_sign": {"agree": 3, "disagree": 0}, "on_each_pair's_order": {"agree": 3, "disagree": 0}, "mean_difference": 0.00667, "mean_absolute_difference_as_percent_of_the_mean_size": 1.1, "mean_absolute_difference_in_changes_between_members_as_percent_of_their_mean_size": 6.9}, "r²SCAN with spin–orbit coupling against r²SCAN": {"on_each_member's_sign": {"agree": 3, "disagree": 0}, "on_each_pair's_order": {"agree": 3, "disagree": 0}, "mean_difference": 0.0133, "mean_absolute_difference_as_percent_of_the_mean_size": 0.6, "mean_absolute_difference_in_changes_between_members_as_percent_of_their_mean_size": 1.1}}}, {"quantity": "the mean weak-field Hall coefficient at 295 K, for equal relaxation times, in 1e-10 m³/C", "methods_and_checks": ["Plane-wave PAW DFT, on perfect crystals at zero pressure, some of which may really be disordered, or stable only at another pressure or temperature. The main method is r²SCAN. Every method takes the main one's 0 K lattice. The transport is semiclassical, and the scattering isn't calculated: all states are assumed to have equal times. The mean is a third of the Hall tensor's trace, and is negative for electrons. Our Hall coefficients missed their lab check, which was fixed beforehand for equal paths. In 15 nonmagnetic compounds at room temperature, two of them silicides and none an aluminide, the main method's differed from the measured ones by a median 59%, with one sign wrong, and 5 of 14 elements' signs were wrong too. For equal times the compounds' differed by 57%, with no sign wrong. With the phonons' own scattering they differed by 39%, with no sign wrong, in the 14 that gave a value. Most of the measurements are of films or were read off figures, and three doubtful ones were left out. Other studies of three of our worst misses, which we looked for only afterwards, differ from those used by up to tenfold and lie nearer to ours, so these figures may overstate our errors up to twofold."], "members": [{"member": "ScSe (Fm-3m)", "note": "Its lattice has imaginary harmonic phonons at 295 K in RPBE, of up to 5.2i meV. Whether the real crystal keeps this structure wasn't calculated.", "r²SCAN": -2.0, "PBEsol": -2.0, "LAK": -2.0, "HSE06": -2.0, "r²SCAN with spin–orbit coupling": -2.0}, {"member": "YSe (Fm-3m)", "note": "Its lattice has imaginary harmonic phonons at 295 K in RPBE, of up to 2i meV. Whether the real crystal keeps this structure wasn't calculated. In RPBE the program warned that its phonons hadn't converged with their meshes.", "r²SCAN": -2.4, "PBEsol": -2.29, "LAK": -2.43, "HSE06": -2.39, "r²SCAN with spin–orbit coupling": -2.39}, {"member": "LaSe (Fm-3m)", "note": "Dispersion may matter to its structure, and was left out, so any weakly bound layers or chains may lie too far apart.", "r²SCAN": -3.14, "PBEsol": -3.14, "LAK": -3.14, "HSE06": -3.12, "r²SCAN with spin–orbit coupling": -3.15}], "agreement": {"margin": 0.05, "all methods": {"on_each_member's_sign": {"agree": 3, "disagree": 0}, "on_each_pair's_order": {"agree": 3, "disagree": 0}}, "PBEsol against r²SCAN": {"on_each_member's_sign": {"agree": 3, "disagree": 0}, "on_each_pair's_order": {"agree": 3, "disagree": 0}, "mean_difference": 0.0367, "mean_absolute_difference_as_percent_of_the_mean_size": 1.5, "mean_absolute_difference_in_changes_between_members_as_percent_of_their_mean_size": 9.6}, "LAK against r²SCAN": {"on_each_member's_sign": {"agree": 3, "disagree": 0}, "on_each_pair's_order": {"agree": 3, "disagree": 0}, "mean_difference": -0.01, "mean_absolute_difference_as_percent_of_the_mean_size": 0.4, "mean_absolute_difference_in_changes_between_members_as_percent_of_their_mean_size": 2.6}, "HSE06 against r²SCAN": {"on_each_member's_sign": {"agree": 3, "disagree": 0}, "on_each_pair's_order": {"agree": 3, "disagree": 0}, "mean_difference": 0.01, "mean_absolute_difference_as_percent_of_the_mean_size": 0.4, "mean_absolute_difference_in_changes_between_members_as_percent_of_their_mean_size": 1.8}, "r²SCAN with spin–orbit coupling against r²SCAN": {"on_each_member's_sign": {"agree": 3, "disagree": 0}, "on_each_pair's_order": {"agree": 3, "disagree": 0}, "mean_difference": 0.0, "mean_absolute_difference_as_percent_of_the_mean_size": 0.3, "mean_absolute_difference_in_changes_between_members_as_percent_of_their_mean_size": 1.8}}}, {"quantity": "the mean weak-field Hall coefficient at 295 K, for the phonons' own scattering, in 1e-10 m³/C", "methods_and_checks": ["Plane-wave PAW DFT, on perfect crystals at zero pressure, some of which may really be disordered, or stable only at another pressure or temperature. The main method is r²SCAN. The linearised Boltzmann equation was solved at 295 K, at each functional's own 0 K lattice and without spin–orbit coupling, with harmonic phonons and their couplings from density-functional perturbation theory. It leaves out thermal expansion, anharmonicity, defects and all other scattering. The mean is a third of the Hall tensor's trace, and is negative for electrons. Our Hall coefficients missed their lab check, which was fixed beforehand for equal paths. In 15 nonmagnetic compounds at room temperature, two of them silicides and none an aluminide, the main method's differed from the measured ones by a median 59%, with one sign wrong, and 5 of 14 elements' signs were wrong too. For equal times the compounds' differed by 57%, with no sign wrong. With the phonons' own scattering they differed by 39%, with no sign wrong, in the 14 that gave a value. Most of the measurements are of films or were read off figures, and three doubtful ones were left out. Other studies of three of our worst misses, which we looked for only afterwards, differ from those used by up to tenfold and lie nearer to ours, so these figures may overstate our errors up to twofold."], "members": [{"member": "ScSe (Fm-3m)", "note": "Its lattice has imaginary harmonic phonons at 295 K in RPBE, of up to 5.2i meV. Whether the real crystal keeps this structure wasn't calculated. In r²SCAN its mean free path is only a few atomic spacings, where the Boltzmann equation is unreliable. In r²SCAN the program warned that its phonons hadn't converged with their meshes. There's no value in RPBE.", "r²SCAN": -1.17, "PBEsol": -1.78}, {"member": "YSe (Fm-3m)", "note": "Its lattice has imaginary harmonic phonons at 295 K in RPBE, of up to 2i meV. Whether the real crystal keeps this structure wasn't calculated. In RPBE the program warned that its phonons hadn't converged with their meshes. In r²SCAN and PBEsol the program warned that its phonons hadn't converged with their meshes. There's no value in RPBE.", "r²SCAN": -2.65, "PBEsol": -2.36}, {"member": "LaSe (Fm-3m)", "note": "Dispersion may matter to its structure, and was left out, so any weakly bound layers or chains may lie too far apart.", "r²SCAN": -3.3, "PBEsol": -3.2, "RPBE": -3.42}], "agreement": {"margin": 0.05, "all methods": {"on_each_member's_sign": {"agree": 3, "disagree": 0}, "on_each_pair's_order": {"agree": 3, "disagree": 0}}, "PBEsol against r²SCAN": {"on_each_member's_sign": {"agree": 3, "disagree": 0}, "on_each_pair's_order": {"agree": 3, "disagree": 0}, "mean_difference": -0.0733, "mean_absolute_difference_as_percent_of_the_mean_size": 14.0, "mean_absolute_difference_in_changes_between_members_as_percent_of_their_mean_size": 42.3}}}, {"quantity": "the transverse magnetoresistance at 295 K, in 10 T and for a path of 10 nm, in %", "methods_and_checks": ["Plane-wave PAW DFT, on perfect crystals at zero pressure, some of which may really be disordered, or stable only at another pressure or temperature. The main method is r²SCAN. Every method takes the main one's 0 K lattice. The transport is semiclassical, and the scattering isn't calculated: all states are assumed to have equal paths. It's a mean over three axes at right angles, and has no lab check."], "members": [{"member": "ScSe (Fm-3m)", "note": "Its lattice has imaginary harmonic phonons at 295 K in RPBE, of up to 5.2i meV. Whether the real crystal keeps this structure wasn't calculated.", "r²SCAN": 0.72, "PBEsol": 0.74, "LAK": 0.68, "HSE06": 0.74, "r²SCAN with spin–orbit coupling": 0.67}, {"member": "YSe (Fm-3m)", "note": "Its lattice has imaginary harmonic phonons at 295 K in RPBE, of up to 2i meV. Whether the real crystal keeps this structure wasn't calculated. In RPBE the program warned that its phonons hadn't converged with their meshes.", "r²SCAN": 0.69, "PBEsol": 0.73, "LAK": 0.69, "HSE06": 0.65, "r²SCAN with spin–orbit coupling": 0.65}, {"member": "LaSe (Fm-3m)", "note": "Dispersion may matter to its structure, and was left out, so any weakly bound layers or chains may lie too far apart.", "r²SCAN": 0.21, "PBEsol": 0.18, "LAK": 0.25, "HSE06": 0.26, "r²SCAN with spin–orbit coupling": 0.21}], "agreement": {"margin": 0.01, "all methods": {"on_each_member's_sign": {"agree": 3, "disagree": 0}, "on_each_pair's_order": {"agree": 2, "disagree": 0, "too_close_to_tell": 1}}, "PBEsol against r²SCAN": {"on_each_member's_sign": {"agree": 3, "disagree": 0}, "on_each_pair's_order": {"agree": 2, "disagree": 0, "too_close_to_tell": 1}, "mean_difference": 0.01, "mean_absolute_difference_as_percent_of_the_mean_size": 5.6, "mean_absolute_difference_in_changes_between_members_as_percent_of_their_mean_size": 13.7}, "LAK against r²SCAN": {"on_each_member's_sign": {"agree": 3, "disagree": 0}, "on_each_pair's_order": {"agree": 2, "disagree": 0, "too_close_to_tell": 1}, "mean_difference": 0.0, "mean_absolute_difference_as_percent_of_the_mean_size": 4.9, "mean_absolute_difference_in_changes_between_members_as_percent_of_their_mean_size": 15.7}, "HSE06 against r²SCAN": {"on_each_member's_sign": {"agree": 3, "disagree": 0}, "on_each_pair's_order": {"agree": 3, "disagree": 0}, "mean_difference": 0.01, "mean_absolute_difference_as_percent_of_the_mean_size": 6.8, "mean_absolute_difference_in_changes_between_members_as_percent_of_their_mean_size": 17.6}, "r²SCAN with spin–orbit coupling against r²SCAN": {"on_each_member's_sign": {"agree": 3, "disagree": 0}, "on_each_pair's_order": {"agree": 3, "disagree": 0}, "mean_difference": -0.03, "mean_absolute_difference_as_percent_of_the_mean_size": 5.6, "mean_absolute_difference_in_changes_between_members_as_percent_of_their_mean_size": 9.8}}}]}